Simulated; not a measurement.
{"formula": "TlBr", "space_group": "Pm-3m", "property": "the gap and the moments in a hybrid functional", "method": {"name": "a hybrid functional, starting from the crystal as relaxed in r²SCAN+rVV10", "program": "dft", "settings": {"hybrid": "r2SCANh"}, "run_in": "r²SCANh", "as_run": ["The DFT code calculated the crystal as relaxed in r²SCAN+rVV10, with no atom moved, in r²SCANh, which has 10% exact exchange at every range, with the rest of exchange and correlation from r²SCAN."], "in_general": "Bands and any moments are made self-consistent in the hybrid from the ground state's magnetic order, with atoms held and without spin–orbit coupling. The less a crystal screens, the more exact exchange it needs. In our tests against 125 nonmagnetic solids' measured gaps, HSE06 was mostly nearer where PBE0 gave under 5 eV, which averaged 0.5 too wide. PBE0 was nearer above. Beyond 6.5 eV both fell short. The DFT code gives the levels and the moments, and our own scripts find the band edges among them.", "caveats": ["Spin–orbit coupling, which is left out, may narrow this gap. In our tests on 202 insulators with thallium, pooled over methods from PBE and r²SCAN to hybrids and G₀W₀, it took 0.15 eV off the gap in the median, and up to 1.0."]}, "notes": ["The DFT code calculated the crystal as relaxed in r²SCAN+rVV10, with no atom moved, in r²SCANh, which has 10% exact exchange at every range, with the rest of exchange and correlation from r²SCAN."], "structure": {"cell": {"a": 3.946}, "sites": [["Tl", "1a", 0, 0, 0], ["Br", "1b", 0.5, 0.5, 0.5]], "relaxed_in": "r²SCAN+rVV10", "starting_structure": "a measured one from the Crystallography Open Database"}, "values": {"band_gap_by_r²SCANh_in_eV": 2.69}, "notes_on_the_results": {"notes": ["Band gap (r²SCANh): 2.69 eV, direct, at X. Spin–orbit coupling, which is left out, may narrow this gap. In our tests on 202 insulators with thallium, pooled over methods from PBE and r²SCAN to hybrids and G₀W₀, it took 0.15 eV off the gap in the median, and up to 1.0. r²SCAN+rVV10's own gap is 2.18 eV, and direct."]}, "run_times": {"this_calculation": ["r²SCANh single point with band energies (2 atoms, 128 k-points, bands at 1 k-point): 4 s on 16 vCPUs (Intel Xeon)."]}}